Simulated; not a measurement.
{"formula": "Pb4Po3I2", "space_group": "C2/m", "property": "Bader charges", "method": {"name": "r²SCAN+rVV10, with Bader's analysis of the density", "program": "our DFT code", "known_error": "In our tests on over 100 crystals, our DFT code's and VASP's mean charges of an element differed by 0.01 e in the median, and by about 0.3 e at most, in perchlorates, where our DFT code's match a calculation with all the electrons."}, "notes": ["Sites are numbered by element in the order of the structure's list, and are given only where an element's atoms differ by 0.05 e or more.", "A Bader charge is not an oxidation state: in a salt it's usually smaller, and in an alloy it also counts how the atoms share the space.", "Our own script averages the atoms' charges, and gives any maximum of the density on a bond between two like atoms of a non-metal or metalloid to those atoms.", "The values leave out spin–orbit coupling.", "The remaining notes are on the crystal's structure and ground state.", "Nearly all the compounds of Po from which the hull is built are copies of like elements' compounds, so a missing competing phase is likelier than usual.", "Without spin–orbit coupling, the gap in r²SCAN+rVV10 of a compound of Pb, Bi or Po can be far wider than the real one, as it is in PbTe and Bi₂Te₃.", "With spin–orbit coupling a gap in r²SCAN+rVV10 is usually too narrow, so it needn't be nearer the real one than the gap without."], "structure": {"cell": {"a": 15.367, "b": 4.652, "c": 11.282, "beta": 119.57}, "sites": [["Pb", "4i", 0.2, 0, 0.2969], ["Pb", "4i", 0.3824, 0, 0.0761], ["Po", "2a", 0, 0, 0], ["Po", "4i", 0.1893, 0, 0.7821], ["I", "4i", 0.4019, 0, 0.5978]], "relaxed_in": "r²SCAN+rVV10", "starting_structure": "a guess, made by putting other elements into another crystal's structure, with its cell estimated from like compounds, by learned potentials and a fit to DFT's volumes"}, "values": {"mean_charges_e": {"Pb": 0.71, "Po": -0.6, "I": -0.54}, "charges_of_unlike_sites_e": {"Pb1": 0.79, "Pb2": 0.64, "Po1": -0.64, "Po2": -0.58}, "mean_basin_volumes_Å3": {"Pb": 28.9, "Po": 45.1, "I": 49.3}}, "ground_state": {"method": "r²SCAN+rVV10", "program": "our DFT code", "energy_above_hull_meV_per_atom": 21, "magnetic_order": "none"}, "run_times": {"this_property": ["Our DFT code, r²SCAN+rVV10 single point with Bader charges (9 atoms, 108 k-points): 77 s on 4 vCPUs (Intel Xeon)."]}}